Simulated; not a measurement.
{"formula": "Ta2NbSe2S4", "space_group": "Cm", "property": "relaxed structure and formation energy", "method": {"name": "r²SCAN+rVV10", "program": "dft", "known_error": "On layered crystals in our tests, it missed measured formation enthalpies by 0.08 eV per atom and volumes by 1.9% on average. Its competing phases and elements may have used one too. Put on one zero, their energies agreed within 0.13 meV per atom in nine of ten, but about one magnetic run in fifty ended in another state."}, "notes": ["A learned potential took the relaxation's first steps, and DFT finished it. No distortion of lower symmetry was looked for, except any that an order of spins or orbitals brings, so the crystal may be unstable against one.", "The values with spin–orbit coupling rest on a further run, with no atom moved and the spins started along c. All the others leave it out.", "The hull is built from a list of measured and predicted phases of these elements, in the same method. Most of those were relaxed by a learned potential and then loosely by DFT, which in a few left the potential's cell as it was.", "In our tests the cohesive energies of 22 transition metals missed by 0.4 eV per atom on average, and a compound carries its elements' errors in proportion.", "A label such as S1 counts that element's sites, in the structure's order.", "The formation energy is relative to bcc Ta, bcc Nb, trigonal Se and orthorhombic S₈.", "Our list of phases has no other structure of this formula, so none was compared.", "r²SCAN+rVV10 can give a metal moments that are too large, or that the real one lacks, and can choose the wrong order."], "caution": "Some of these results are doubtful; see the notes after them.", "values": {"formation_energy_eV_per_atom": -1.13, "energy_above_hull_meV_per_atom": 12, "cohesive_energy_eV_per_atom": 5.7, "band_gap_eV": 0.0, "states_at_fermi_level_per_eV_per_atom": 0.22, "unenhanced_sommerfeld_coefficient_mJ_per_K2_per_mol_of_atoms": 0.52, "density_g_per_cm3": 6.61, "volume_Å3_per_atom": 20.7, "magnetic_order": "antiferromagnetic", "kind_of_order_is_decided_in_this_method": true, "net_moment_μB_per_formula_unit": 0.0, "formation_energy_with_spin_orbit_eV_per_atom": -1.128, "band_gap_with_spin_orbit_eV": 0.0, "states_at_fermi_level_with_spin_orbit_per_eV_per_atom": 0.28, "dimensions_of_bonding": 2, "is_polar": true, "nearest_neighbours_Å": {"Ta–S": 2.46, "Nb–S": 2.48, "Ta–Se": 2.6}, "neighbours": {"Ta": "4 S (2 at 2.46 and 2 at 2.47 Å), 2 Se at 2.60 and 2.61 Å, 3 Ta (1 at 3.33 and 2 at 3.40 Å) and 3 Nb (1 at 3.34, 1 at 3.38 and 1 at 3.40 Å) [TaS₄Se₂ trigonal prism]", "Nb": "4 S (2 at 2.48, 1 at 2.49 and 1 at 2.51 Å), 2 Se at 2.61 Å and 6 Ta (2 at 3.34, 2 at 3.38 and 2 at 3.40 Å) [NbS₄Se₂ trigonal prism]", "Se": "2 Ta at 2.60 and 2.61 Å and 1 Nb at 2.61 Å", "S1": "2 Ta at 2.47 Å and 1 Nb at 2.51 Å", "S2": "2 Ta at 2.46 Å and 1 Nb at 2.49 Å", "S3": "2 Ta at 2.46 and 2.47 Å and 1 Nb at 2.48 Å"}, "lowest_mixture_of_other_formulas": [{"formula": "Ta27S50", "space_group": "P1", "share_of_atoms": 0.634, "formation_energy_eV_per_atom": -1.245, "structure_is_from": "the Materials Project"}, {"formula": "NbSe3", "space_group": "P2_1/m", "share_of_atoms": 0.158, "formation_energy_eV_per_atom": -0.801, "structure_is_from": "the Materials Project"}, {"formula": "NbSe2", "space_group": "P6_3/mmc", "share_of_atoms": 0.156, "formation_energy_eV_per_atom": -1.009, "structure_is_from": "the Materials Project"}, {"formula": "Nb3S5", "space_group": "P1", "share_of_atoms": 0.053, "formation_energy_eV_per_atom": -1.335, "structure_is_from": "the Materials Project"}], "energy_above_that_mixture_meV_per_atom": 12}, "structure": {"cell": {"a": 5.86, "b": 10.085, "c": 6.59, "beta": 106.95}, "sites": [["Ta", "4b", 0, 0.1649, 0], ["Nb", "2a", 0.4952, 0, 0.0012], ["Se", "4b", 0.2549, 0.3323, 0.2725], ["S", "2a", 0.0797, 0, 0.7527], ["S", "2a", 0.242, 0, 0.2467], ["S", "4b", 0.0871, 0.3323, 0.7606]], "relaxed_in": "r²SCAN+rVV10", "before_relaxation": {"source": "a calculated one, made by putting other elements into a structure from the Materials Project or the Crystallography Open Database and relaxing it with the learned potential PET-OMat", "space_group": "Cm", "cell": {"a": 5.887, "b": 10.19, "c": 6.85, "beta": 106.64}, "sites": [["Ta", "4b", 0, 0.1647, 0], ["Nb", "2a", 0.495, 0, 0.001], ["Se", "4b", 0.2537, 0.3323, 0.2645], ["S", "2a", 0.0822, 0, 0.7626], ["S", "2a", 0.2406, 0, 0.2363], ["S", "4b", 0.0907, 0.3317, 0.772]]}}, "notes_on_the_results": {"notes": ["The states at the Fermi level are averaged over about 0.1 eV. Its bands overlap so little that this average may be what gives it most of them, so they and the Sommerfeld coefficient are only rough.", "Through its 2 Se and 4 S, Ta shares edges with 3 Ta and 3 Nb. Through its 2 Se and 4 S, Nb shares edges with 6 Ta.", "The strongest bonds, judged by their lengths, form layers, and the shortest contact between those is Se–S at 3.60 Å.", "Any gap is under 0.05 eV, as the valence and conduction bands touch or nearly do. They are at most 0.01 eV apart.", "With spin–orbit coupling it has no gap, as the valence and conduction bands overlap by at least 0.05 eV."]}, "run_times": {"relaxation_and_ground_state": ["The learned potential PET-MAD, first guess at the structure, which DFT may not use (9 atoms): 15 s on 4 vCPUs (Intel Xeon).", "r²SCAN+rVV10 single point, 2 runs (9 atoms): 17 s (180 k-points, light settings) and 22 s (48 k-points, spin-polarised) on 4 vCPUs (AMD EPYC).", "r²SCAN+rVV10 single point, 12 runs (spin-polarised, light settings): from 12 s (9 atoms, 192 k-points) to 62 s (18 atoms, 90 k-points) on 16 vCPUs (AMD EPYC), summing to 4.2 min.", "r²SCAN+rVV10 relaxation, 5 runs (spin-polarised): from 47 s (9 atoms, 245 k-points, 8 steps) to 92 s (18 atoms, 96 k-points, 7 steps) on 16 vCPUs (AMD EPYC), summing to 5.2 min.", "r²SCAN+rVV10 single point, 2 runs (9 atoms, 180 k-points, spin-polarised, light settings): 69 to 76 s each on 16 vCPUs (AMD EPYC).", "r²SCAN+rVV10 single point with band energies, 3 runs (18 atoms, 252 k-points, spin-polarised): from 57 s (bands at 30 k-points) to 1.7 min (bands at 206 k-points) on 16 vCPUs (AMD EPYC), summing to 3.6 min.", "r²SCAN+rVV10 single point with density of states (18 atoms, 48 k-points, 384-point k-mesh for the density of states, spin-polarised): 89 s on 16 vCPUs (AMD EPYC).", "r²SCAN+rVV10+SOC single point with density of states (18 atoms, 48 k-points, 384-point k-mesh for the density of states): 8.2 min on 16 vCPUs (AMD EPYC).", "r²SCAN+rVV10+SOC single point with band energies (18 atoms, 48 k-points, bands at 14 k-points): 5.3 min on 16 vCPUs (AMD EPYC).", "Together these used 8.2 vCPU-hours."]}}